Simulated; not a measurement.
{"what": "Modifying a surface, as before an etch: added Cl, on bare Rh(111)", "coverage": "4 Cl atoms in the cell, which is 5.4 per nm², or 1/3 for each (1×1) cell of the unreconstructed face", "series": "The coverage changes, through 1, 3, 4, 6, 9 and 12 in the cell.", "method": "Plane-wave PAW DFT in our DFT code, with a smooth cutoff centred on 570 eV, a shifted 4×4 mesh, a dipole correction, and Gaussian smearing of 0.2 eV, extrapolated to zero. Slabs and gases were relaxed in r²SCAN+rVV10. RPBE and rev-vdW-DF2 are single points on the r²SCAN+rVV10 structures and lattice, and of those only rev-vdW-DF2 has dispersion. The cell keeps the untreated lattice, so a modified layer can be strained. Energies have no zero-point, thermal or spin–orbit terms, and none is a barrier. Each slab's energy had a search for lower electronic states, spin-polarised ones included. Each gas is the lowest of a few shapes, in each functional's own lowest spin, which needn't be the measured ground state.", "starting_surface": "Rh₆₀, over 74.6 Å². The slab was cut from the bulk crystal, with 5 atomic layers. The lowest 2 are held at the bulk's places.", "search": "Basin hopping with short anneals, on the learned potentials PET-MAD-XS and PET-MAD-S (1.6), which have no spin, tried 8,925 structures, with the added atoms on the surface, in its bonds and beneath it. The lowest structures with other added elements were also tried here, first on a learned potential. The surface's own atoms could move, but none was added or lost. A structure didn't count if a molecule had come off, if two like added atoms had bonded, if one lay among the held atoms, or if it stood over 6 Å above the starting top. DFT calculated 16 of them and relaxed 3, with PET-MAD-S choosing the optimiser's steps. The lowest in this cell needn't be the real surface's form, nor one that it can reach.", "known_errors": "This kind's check against measurements passed for structures, and missed for energies and levels. In r²SCAN+rVV10, 25 bond lengths of adatoms on metals, Si and Ge were off by a mean 1.3% (0.03 Å), and the commonest site was right in all 30 layers, though for I on Ni(100) the lowest structure was a rebuilt one, and not the measured overlayer. It overbound H, O, Cl and I on metals by a mean 12% of the bond to the free atom (0.41 eV in 14 cases, against a mark of 8%), and by 28% in the four with a halogen. On those 14, rev-vdW-DF2 erred by 12% and RPBE by 5%. They take the lowest calculated coverage, which can be below the measured one. In r²SCAN+rVV10, eight changes of a work function, ionisation energy or electron affinity were off by a mean 38% (0.51 eV, against a mark of 25%), and 11 of 12 measured signs were right. The largest error was 87% (2.6 eV), for O on diamond, where the search found a rebuilt layer that the real surface needn't have. Against nine measured enthalpies of reactions among main-group gases, the bare electronic energies were off by a mean 2% (0.16 eV) in r²SCAN+rVV10, 8% in RPBE, 5% in rev-vdW-DF2 and 2% in HSE06. Against four of tungsten's fluorides, which also lack spin–orbit coupling, r²SCAN+rVV10 overbound by a mean 7% (0.9 eV). Removal energies haven't been checked against measurements, and aren't etch rates. They can jump by several eV between coverages, with how well the hole heals. Of about 1,600 whose remaining atoms another calculation also reached, a fifth were over 10% lower with the rest in its lowest known form. RPBE's removal energies can be far below the others'. In one test each on Si, TiN and HfO₂, relaxing the slabs in RPBE at its own volume raised them by 1, 5 and 19% (up to 0.65 eV), which closed under a fifth of that difference. A second search, twice as hard and from another seed, ended over 0.05 eV a cell above or below the first in 3 of 78 plain overlayers, and in 33 of 76 rebuilt layers. Those 33 differed by a median 3% of the mean reaction energy (0.04 eV), and four by over 10%. On the same structures and one k-point, VASP differed from our DFT code by a mean 0.7% in both 173 reaction energies (0.01 eV) and 100 removal energies (0.03 eV).", "doubts": ["Some of these results are doubtful; see the notes after them."], "lowest_structure_in_r²SCAN+rVV10": "The added atoms lie on the surface, and break none of its back bonds.", "reaction_energies_eV (negative is downhill)": [{"reaction": "1/2 Cl₂(g) → Cl(surface)", "mean_from_the_starting_surface": {"r²SCAN+rVV10": -2.39, "RPBE": -1.55, "rev-vdW-DF2": -2.1}, "methods_on_its_sign": "they agree", "mean_from_3_to_4_in_the_cell": {"r²SCAN+rVV10": -2.26, "RPBE": -1.36, "rev-vdW-DF2": -1.98}}, {"reaction": "Cl(g) → Cl(surface)", "mean_from_the_starting_surface": {"r²SCAN+rVV10": -3.7, "RPBE": -2.85, "rev-vdW-DF2": -3.52}, "methods_on_its_sign": "they agree"}, {"reaction": "HCl(g) → Cl(surface) + 1/2 H₂(g)", "mean_from_the_starting_surface": {"r²SCAN+rVV10": -1.43, "RPBE": -0.65, "rev-vdW-DF2": -1.24}, "methods_on_its_sign": "they agree"}], "taking_off_an_atom": {"about": "The energy to take one atom of the surface into the gas, alone or with ligands from within 5 Å. PET-MAD-S ranked up to 12 unlike atoms that have enough within that reach, mostly with only their own and the nearest others, and DFT relaxed what the easiest of those left behind. That had no further search, so each value is an upper bound on its reaction's energy in this cell. A lone atom was taken from a modified site. Bonds and moves are net changes, since a like atom can drop into the hole. Only these products were tried.", "from_this_surface": [{"leaves_as": "Rh(g)", "its_unpaired_electrons_in_r²SCAN+rVV10": 3, "energy_eV": {"r²SCAN+rVV10": 6.71, "RPBE": 5.5, "rev-vdW-DF2": 6.92}, "methods_on_the_sign": "they agree", "bonds_cut": {"Rh–Rh": 9, "Rh–Cl": 1}, "atoms_tried": 1, "largest_move_of_the_rest_Å": 0.15, "doubts": ["Some of these results are doubtful; see the notes after them."], "notes_on_the_results": {"doubts": ["It's magnetic in r²SCAN+rVV10 (5.7 μB over all atoms) but hardly or not at all in RPBE, so that may be r²SCAN's known excess of magnetism."]}}, {"leaves_as": "RhCl₃(g)", "its_unpaired_electrons_in_r²SCAN+rVV10": 2, "energy_eV": {"r²SCAN+rVV10": 8.24, "RPBE": 5.15, "rev-vdW-DF2": 7.58}, "methods_on_the_sign": "they agree", "bonds_cut": {"Rh–Rh": 9, "Rh–Cl": 8}, "its_ligands": "It had 1 of its 3 ligands, and took 2 from other atoms.", "atoms_tried": 1, "largest_move_of_the_rest_Å": 0.08, "doubts": ["Some of these results are doubtful; see the notes after them."], "with_the_rest_in_its_lowest_known_form": {"about": "Another calculation reached a lower structure of the remaining atoms, by taking Rh off the surface with added Cl (1 in the cell). Getting there from this one may take several hops, which weren't calculated.", "energy_eV": {"r²SCAN+rVV10": 8.11, "RPBE": 4.99, "rev-vdW-DF2": 7.46}, "doubts": ["Some of these results are doubtful; see the notes after them."], "notes_on_the_results": {"doubts": ["It's magnetic in r²SCAN+rVV10 (8.3 μB over all atoms) but hardly or not at all in RPBE, so that may be r²SCAN's known excess of magnetism."]}}, "notes_on_the_results": {"doubts": ["It's magnetic in r²SCAN+rVV10 (7.6 μB over all atoms) but hardly or not at all in RPBE, so that may be r²SCAN's known excess of magnetism."]}}], "from_the_starting_surface": [{"leaves_as": "Rh(g)", "its_unpaired_electrons_in_r²SCAN+rVV10": 3, "energy_eV": {"r²SCAN+rVV10": 7.18, "RPBE": 6.11, "rev-vdW-DF2": 7.41}, "methods_on_the_sign": "they agree", "bonds_cut": {"Rh–Rh": 9}, "atoms_tried": 1, "largest_move_of_the_rest_Å": 0.04, "doubts": ["Some of these results are doubtful; see the notes after them."], "notes_on_the_results": {"doubts": ["It's magnetic in r²SCAN+rVV10 (10.7 μB over all atoms) but hardly or not at all in RPBE, so that may be r²SCAN's known excess of magnetism.", "In r²SCAN+rVV10 the program warned of: unconfirmed state.", "In RPBE the program warned of: unconfirmed state.", "In rev-vdW-DF2 the program warned of: unconfirmed state."]}}]}, "the_modified_layer": {"about": "All in r²SCAN+rVV10, as means over each group. For the surface's own atoms, two numbers are the values before and after the modification. Bonds are judged by distance. A back bond joins two of the starting surface's atoms, other than H and terminal groups, and counts as broken once it's 25% longer or another atom has gone into it. ICOHP (more negative for a stronger covalent bond, and not a bond energy) and the bond order ICOBI come from our DFT code's own, still provisional projection, and compare only between bonds of the same elements. Bader's charges are left out where their basins are in doubt. Löwdin's depend on the projection, and show only trends.", "added_atoms": [{"atoms": "4 Cl, bonded to 3 Rh, in an fcc hollow", "height_over_those_Å": 1.88, "Bader_charge_e": -0.41, "Löwdin_charge_e": -0.23, "Cl–Rh": {"length_Å": 2.444, "ICOHP_eV": -1.77, "ICOBI": 0.25}}], "lowest_and_highest_added_atom_over_the_starting_top_Å": [1.88, 1.88], "mean_distance_to_the_nearest_like_added_atom_Å": {"Cl": 4.64}, "the_surface's_atoms": [{"atoms": "12 Rh, bonded to 1 Cl of the added atoms", "rise_Å": 0.0, "Bader_charge_e": [-0.05, 0.11], "change_of_Löwdin_charge_e": 0.11, "size_of_the_Hirshfeld_moment_μB": [0.26, 0.01], "back_bonds_an_atom": {"before": 9.0, "kept": 9.0}, "kept_back_bonds": {"to": "Rh", "length_Å": [2.668, 2.668], "ICOHP_eV": [-1.27, -1.2], "ICOBI": [0.255, 0.231]}}], "broken_back_bonds_in_the_cell": 0, "the_cell's_net_and_summed_absolute_moments_μB": {"before": [8.81, 10.3], "after": [4.08, 6.0], "note": "5.0 of that last sum lies on the held atoms at the slab's back, and not in the modified layer."}}, "levels_eV": {"work_function_before_and_after": {"r²SCAN+rVV10": [5.24, 5.19], "RPBE": [4.99, 4.92], "rev-vdW-DF2": [5.44, 5.23]}, "its_change": {"r²SCAN+rVV10": -0.05, "RPBE": -0.06, "rev-vdW-DF2": -0.22}}, "other_structures": {"others_that_r²SCAN+rVV10_relaxed_to_within_0.01_to_0.2_eV_a_cell": 1, "some_with_other_sites_or_bonds (which needn't be the next lowest)": [{"r²SCAN+rVV10_energy_above_this_one_eV_a_cell": 0.92, "added_atoms": "4 Cl bonded to 3 Rh. Broken bonds of the surface's own: 24. New ones: 24."}]}, "structure": {"about": "Relaxed in r²SCAN+rVV10, in Cartesian Å, and without its 36 deepest atoms.", "cell": [[9.279, 0.0, 0.0], [-4.639, 8.036, 0.0], [0.0, 0.0, 28.0]], "added": ["Cl 0.00 2.68 12.58", "Cl 4.64 2.68 12.58", "Cl 2.32 6.70 12.58", "Cl -2.32 6.70 12.58"], "others": ["Rh 6.18 5.34 10.70", "Rh 8.50 1.33 10.70", "Rh 1.54 5.34 10.70", "Rh 3.86 1.33 10.70", "Rh 1.54 0.02 10.70", "Rh -0.78 4.03 10.70", "Rh 6.18 0.02 10.70", "Rh 3.86 4.03 10.70", "Rh -0.76 6.70 10.70", "Rh 1.56 2.68 10.70", "Rh 3.88 6.70 10.70", "Rh 6.20 2.68 10.70", "Rh 3.10 0.01 8.55", "Rh 5.42 4.03 8.55", "Rh 0.78 4.03 8.55", "Rh 7.74 0.01 8.55", "Rh 5.40 6.70 8.55", "Rh 0.78 1.33 8.55", "Rh 7.72 2.68 8.55", "Rh -1.54 5.35 8.55", "Rh 0.76 6.70 8.55", "Rh 5.42 1.33 8.55", "Rh 3.08 2.68 8.55", "Rh 3.10 5.35 8.55"]}, "notes_on_the_results": {"doubts": ["It's magnetic in r²SCAN+rVV10 (6.0 μB over all atoms) but hardly or not at all in RPBE, so that may be r²SCAN's known excess of magnetism.", "Of the starting surface: It's magnetic in r²SCAN+rVV10 (10.3 μB over all atoms) but hardly or not at all in RPBE, so that may be r²SCAN's known excess of magnetism."]}, "run_times": ["r²SCAN+rVV10 relaxation of the starting surface in our DFT code, with other functionals' single points (60 atoms): 2,460 s on 16 vCPUs (AMD EPYC).", "r²SCAN+rVV10 relaxations of a gas in our DFT code, with other functionals' single points, 6 runs (1 to 4 atoms): 29 to 3,196 s each on 8 vCPUs (AMD EPYC, AMD EPYC 9755).", "relaxations with the treatment undone, on the learned potential PET-MAD-S (1.6): 57 s on 32 vCPUs (Intel Xeon).", "r²SCAN+rVV10 relaxations of the surfaces that products leave behind, in our DFT code, with other functionals' single points, 2 runs (59 to 60 atoms): 1,596 to 10,152 s each on 32 vCPUs (AMD EPYC, Intel Xeon).", "basin hopping on the learned potentials PET-MAD-XS and PET-MAD-S (1.6), 2 runs (64 atoms): 911 to 925 s each on 16 vCPUs (AMD EPYC).", "r²SCAN+rVV10 relaxations of a coverage's candidates in our DFT code, with other functionals' single points (64 atoms): 10,304 s on 32 vCPUs (AMD EPYC).", "relaxations with a learned potential, and not DFT, 2 runs (64 atoms): 1 s each on one shared H100."]}